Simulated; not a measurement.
{"formula": "ScVO2(SeO3)2", "space_group": "P2_1/c", "property": "point defect", "of": {"defect": "Sc on V's site"}, "method": {"name": "HSE06 supercell at one k-point, with the atoms held where r²SCAN left them after a search in PBEsol, and corrected for its size", "program": "VASP 6.6.1, with our DFT code for the band gap and the permittivities, and pydefect 0.10.1 for the correction"}, "notes": ["Charges from +2 to −3 were calculated, in a supercell of 96 atoms whose images lie 9.2 Å apart. There, at one mean-value k-point, away from Γ, VASP relaxed 18 defect structures with PBEsol, and then, with r²SCAN, the best at each charge that the defect held. A relaxation stops, often at its first step in the second functional, once it is predicted to gain under 4 meV more in the first or 8 meV in the second, and that gain is counted. One that runs out of steps may have up to 50 meV left. The size correction (after Kumagai and Oba) uses a static permittivity of 7.0 to 10.4 by axis.", "The remaining notes are on the crystal's structure and ground state.", "A real form can lie above another if it is made at high pressure or temperature. DFT can also misrank two forms, as r²SCAN puts rutile above anatase, and hcp Co above bcc.", "In our tests on thirteen oxides of pentavalent V, the gap in r²SCAN was from 13% narrower than the measured one to 30% wider, and more often wider."], "caution": "Some of these results are doubtful; see the notes after them.", "values": {"stable_charges": null, "transition_levels": null}, "structure": {"cell": {"a": 6.621, "b": 15.919, "c": 6.683, "beta": 92.87}, "sites": [["Sc", "4e", 0.0584, 0.1983, 0.3555], ["V", "4e", 0.3314, 0.0166, 0.3152], ["Se", "4e", 0.0417, 0.1049, 0.851], ["Se", "4e", 0.4338, 0.684, 0.9731], ["O", "4e", 0.0247, 0.1766, 0.0361], ["O", "4e", 0.07, 0.1818, 0.6776], ["O", "4e", 0.1205, 0.0688, 0.3676], ["O", "4e", 0.2088, 0.5809, 0.6926], ["O", "4e", 0.2511, 0.6836, 0.1374], ["O", "4e", 0.37, 0.2177, 0.3828], ["O", "4e", 0.4242, 0.0618, 0.1301], ["O", "4e", 0.4956, 0.5723, 0.9694]], "relaxed_in": "r²SCAN", "starting_structure": "a measured one from the Crystallography Open Database"}, "ground_state": {"method": "r²SCAN", "program": "our DFT code", "energy_above_hull_meV_per_atom": 7, "magnetic_order": "none"}, "notes_on_the_results": {"notes": ["VASP then ran HSE06 on seven of the defect's structures and on the perfect cell, with the atoms held. Those are the states that were stable in r²SCAN or might become so, with any other spin that lay lowest in PBEsol but that neither of the two could hold, and the hybrid hasn't tested any other charge. The valence-band top is the perfect cell's highest level, moved by r²SCAN's step from its k-point to the true top, and the gap of 4.0 eV is HSE06's by our DFT code.", "Its levels in HSE06 aren't settled, since not every run finished soundly.", "Counting from the valence-band top, the study from r²SCAN's energies, in the same gap, has (+1/0) at 0.55 eV; (0/−2) at 2.54 eV; (−2/−3) at 3.46 eV. Not all of that study's levels are settled.", "These further numbers aren't settled. By HSE06's own states, at +1, 0, −1, −2 and −3, (+1/0) lies 0.55 eV above the valence-band top, the metastable (−1/−2) lies 1.65 eV below the conduction-band bottom, (0/−2) lies 1.21 eV below the conduction-band bottom and (−2/−3) lies 0.82 eV below the conduction-band bottom.", "The remaining notes are on the crystal's structure and ground state.", "The crystal lies 7 meV per atom above another structure of this formula, a measured one (COD 4336278) in space group P2_1/c too but with its atoms arranged differently."], "on_the_method": {"known_error": "This sort of defect wasn't checked systematically, but donors' levels deeper than 0.1 eV were 0.3 eV from measured ones on average, and anion vacancies' 0.5 eV."}}, "run_times": {"this_property": ["Our DFT code, r²SCAN single point (48 atoms, 16 k-points): 14 s on 16 vCPUs (AMD EPYC).", "Our DFT code, HSE06 single point with band energies (48 atoms, 16 k-points, bands at 1 k-point): 7.8 min on 32 vCPUs (AMD EPYC).", "Our DFT code, r²SCAN single point with band energies (48 atoms, 30 k-points, bands at 4 k-points): 20 s on 16 vCPUs (AMD EPYC).", "Our DFT code, r²SCAN DFPT Γ-point phonons, permittivity and Born charges with their ground state (48 atoms, 24 k-points, further k-points of its own for the field's response): 5.2 min on 16 vCPUs (AMD EPYC).", "pydefect, finite-size charge corrections, 36 runs: 2 to 8 s each on 4 vCPUs, summing to 2.1 min.", "Its runs, timed or not, include those on the perfect crystal, and the semilocal search for the defect's structures."]}}